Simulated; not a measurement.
{"formula": "Rb5(HF2)F4·2H2O", "space_group": "Pccn", "property": "effective masses", "method": {"name": "r²SCAN without spin–orbit coupling or phonons, as the bare bands' conductivity masses, averaged over each edge's carriers at 300 K", "program": "The DFT code and BoltzTraP2 26.3.1", "known_error": "We have no test on bands as narrow as its holes', whose masses depend strongly on the functional, and whose real carriers often hop as small polarons, while in our tests the electrons' masses of 12 semiconductors were 8% off HSE06's."}, "notes": ["A carrier's mass is the harmonic mean over directions.", "The distance to the next band is the least at one k-point, among the states within 0.1 eV of the edge.", "A density-of-states mass gives the effective density of states at 300 K, and can lie under the conductivity mass where a band isn't parabolic.", "Values are capped at 50 mₑ. A heavier mass is only rough, and the interpolation's noise can make it far too light.", "The remaining notes are on the crystal's structure and ground state.", "The gap in r²SCAN is typically 20 to 30% too narrow, by our tests."], "values": {"electron_mass_mₑ": 0.52, "electron_density_of_states_mass_mₑ": 0.52, "effective_density_of_conduction_states_at_300_K_per_cm3": 9.3e+18, "conduction_bottom_at": "Γ", "distance_to_the_next_conduction_band_eV": 0.7, "hole_mass_mₑ": 44, "hole_masses_by_direction_mₑ": {"along c": 24, "along a": "over 50", "along b": "over 50"}, "hole_density_of_states_mass_mₑ": 17, "effective_density_of_valence_states_at_300_K_per_cm3": 1.7e+21, "valence_top_at": "Γ", "distance_to_the_next_valence_band_eV": 0.0}, "structure": {"cell": {"a": 11.864, "b": 13.443, "c": 7.05}, "sites": [["Rb", "4c", 0.25, 0.25, 0.1838], ["Rb", "8e", 0.0486, 0.6645, 0.1385], ["Rb", "8e", 0.1588, 0.5171, 0.6067], ["O", "8e", 0.0626, 0.0466, 0.7197], ["H", "4d", 0.25, 0.75, 0.3668], ["H", "8e", 0.0631, 0.0995, 0.8183], ["H", "8e", 0.1079, 0.0698, 0.6094], ["F", "8e", 0.0478, 0.1664, 0.002], ["F", "8e", 0.1757, 0.1021, 0.4307], ["F", "8e", 0.2348, 0.6666, 0.8655]], "relaxed_in": "r²SCAN", "starting_structure": "a calculated one from the Materials Project"}, "ground_state": {"method": "r²SCAN", "program": "dft", "energy_above_hull_meV_per_atom": 0, "magnetic_order": "none"}, "notes_on_the_results": {"notes": ["Holes, whose edge lies at Γ: 24.2 mₑ along c, 65 along a and 91 along b, with a harmonic mean of 44.4. Their density-of-states mass, with all bands and valleys, is 16.7 mₑ. At the edge's own wavevector, the next band lies 0.03 eV lower. Among the states within 0.1 eV of the edge, that vertical distance falls to zero."]}, "run_times": {"this_property": ["r²SCAN single point with band energies, 6 runs (72 atoms, 8 k-points): from 22 s (bands at 16 k-points) to 2.7 min (bands at 320 k-points) on 16 vCPUs (AMD EPYC), summing to 8.3 min.", "BoltzTraP2, band interpolation and Boltzmann transport (72 atoms, 32 bands, 235 irreducible k-points): 13 s on 4 vCPUs (AMD EPYC).", "Together these used 2.2 vCPU-hours."]}}